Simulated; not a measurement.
{"material": "amorphous SiO₂/largely crystalline HfO₂ with an oxide layer of 50% Nb and 50% P", "family": "dipole layers between amorphous silica and largely crystalline hafnia", "design": {"dopant": "P", "codopant": "Nb", "share": 50}, "added_cations_1e14_per_cm2": {"Nb": 3.63, "P": 3.63}, "method": "Learned potentials made this structure. NEP89 quenched the two films, and PET-MAD relaxed them, and then, with every mass set to 25 u, melted the middle of the stack at 5000 K, held it at 3200 K for 4.5 ps, cooled it to 1400 K in 9 ps and then to 100 K, and relaxed it. r²SCAN at 500 eV (PAW, Γ point, dipole correction) then relaxed it for up to 12 steps, towards 0.12 eV/Å. Atoms tagged 0 stayed where the potentials put them, and those tagged 2 moved as one body. The undoped stacks' and crystalline oxides' values were calculated beforehand in the DFT code, with the same PAW files. A threshold shift is the vacuum step of a blank, which is the same stack with a layer of HfO₂, less this stack's. In trials with P alone, no chain of bonds joined the silica to the hafnia in 3 of 16 cells. The shift of such a cell is that of two separate faces with the oxide between them, and not of a bonded gate stack.", "check_against_measurements": "This method missed its check: for six elements, differences between mean shifts were 0.32 V off, where 0.25 was allowed and predicting no change gives 0.44. That supports a large change's direction, and not its size. The other quantities are unchecked. No measured shift was compared for Nb. No measured shift was compared for P.", "limits": "There is no silicon channel, gate metal or fixed charge, and the layer was put at the interface by hand. The potentials have no explicit long-range electrostatics. PET-MAD's energies favour large dipoles more than r²SCAN's do, so it probably exaggerates differences between layers. The slab's free faces can set its gap. The melt's height is fixed by an assumed volume for each oxide, which the added thickness mostly repeats.", "note": "This is one small glass. Its step scatters from glass to glass by 0.6 to 1.2 V, depending on the layer, so only the mean of many is a prediction. A state's shares are as the DFT code divides it among the atoms, and another division would give other shares.", "zero_of_the_shifts": "The blank only adds HfO₂ to HfO₂, which should shift nothing, yet its vacuum step lies 0.26 ± 0.05 V from that of the stack with no layer, for an unknown cause. So the zero of these shifts is unsure by about that much, and those from the blank were mostly more negative than the measured ones.", "threshold_shift_of_all_cells_V": {"mean": -0.368, "standard_error": 0.099, "cells": 125, "mean_from_the_stack_with_no_layer": -0.098}, "r2SCAN": {"vacuum_step_hafnia_less_silica_eV": -0.678, "slab_gap_eV": 3.544, "highest_filled_state_shares": {"Si": 0.0, "O": 0.95, "Hf": 0.05, "Nb": 0.0, "P": 0.0}, "lowest_empty_state_shares": {"Si": 0.0, "O": 0.34, "Hf": 0.07, "Nb": 0.58, "P": 0.01}, "threshold_shift_V": -1.015, "largest_force_left_eV_per_angstrom": 0.112, "dopants": {"Nb": {"effective_coordination_number": 4.92, "oxygen_bond_angstrom": 1.947, "share_of_its_oxygens_on_Si": 0.18, "share_of_its_oxygens_on_Hf": 0.64}, "P": {"effective_coordination_number": 3.92, "oxygen_bond_angstrom": 1.53, "share_of_its_oxygens_on_Si": 0.5, "share_of_its_oxygens_on_Hf": 0.19}}, "Si_O_Si_bridges": 41, "oxygens_on_one_Si": 14, "O_O_bonds": 0}, "structure_from_the_learned_potentials": {"cell_angstrom": [10.5, 10.5, 30.0], "elements": "Si O O O O O Si O O O O O Si Si O Si O O O Si O O O Si O Si Si Si O O Si Si O Si Si Si O O O Si Si O Si O O Si O O O O O Si O Si O O O O Si O Si O Si O O O O O O O O O O O O O O O Hf Hf O O O O O Hf Hf Hf Hf O O O O O O O Hf O Hf Hf O Hf O Hf Hf O O O O O Hf O O O O O O Hf O O O Hf O O Hf Hf O Hf O O Hf O Hf Hf O Hf O O O O O O Hf Hf O O Nb P O O P O O O P O O O O O P Nb O O O O Nb O Nb O O O", "tags": "1101111100111111100001001000011101100010000010000010101010100010111001111112221212212121112122112122222122211121121221121211111222122122111222111111111111111111111111111111", "positions_angstrom": [[9.883, 1.446, 11.591], [8.114, 6.374, 11.781], [5.498, 1.942, 7.718], [4.953, 7.668, 11.598], [8.281, 1.307, 11.764], [3.529, 8.396, 9.55], [2.685, 7.019, 9.276], [9.69, 1.36, 15.005], [8.62, 5.064, 6.618], [3.021, 6.167, 7.924], [3.076, 0.792, 12.1], [7.586, 3.777, 11.51], [4.914, 8.693, 10.35], [7.127, 2.383, 12.259], [2.069, 6.349, 13.24], [6.978, 1.267, 15.14], [5.816, 5.409, 10.672], [2.45, 4.68, 5.715], [6.457, 4.384, 7.947], [3.416, 8.642, 6.179], [3.221, 0.674, 7.358], [8.078, 5.614, 9.317], [1.993, 8.897, 6.975], [6.089, 3.212, 6.896], [7.088, 2.329, 13.885], [8.752, 9.887, 7.24], [2.376, 6.126, 6.409], [6.188, 8.374, 7.73], [5.011, 3.895, 5.892], [3.83, 1.688, 9.834], [4.561, 6.118, 11.357], [4.409, 1.075, 11.214], [9.232, 0.253, 5.94], [7.443, 5.248, 10.788], [4.65, 7.525, 16.179], [0.744, 7.982, 7.502], [3.233, 3.182, 7.71], [9.786, 8.64, 7.412], [1.143, 7.521, 9.045], [7.53, 5.58, 7.734], [8.826, 3.444, 6.519], [0.48, 1.343, 7.558], [0.002, 1.269, 5.998], [3.533, 9.895, 5.149], [3.174, 6.039, 10.499], [3.462, 3.5, 6.111], [7.404, 2.807, 6.048], [4.726, 8.61, 7.112], [8.807, 0.345, 8.559], [3.287, 2.171, 5.204], [4.33, 5.458, 12.84], [3.953, 1.818, 8.26], [10.249, 7.41, 12.6], [2.821, 0.724, 5.752], [0.974, 3.094, 14.95], [9.991, 2.781, 5.591], [5.593, 2.011, 11.794], [9.069, 2.975, 8.061], [1.123, 7.713, 13.435], [6.768, 6.92, 7.312], [9.789, 1.638, 8.618], [0.836, 6.633, 6.571], [1.748, 0.023, 12.615], [7.237, 9.408, 7.066], [5.093, 10.161, 10.919], [10.243, 1.996, 10.12], [0.364, 0.157, 11.761], [3.229, 7.18, 5.498], [1.272, 0.677, 5.237], [9.268, 5.413, 13.857], [7.576, 10.319, 14.707], [6.147, 8.454, 9.333], [0.709, 5.25, 20.704], [8.781, 5.544, 21.241], [8.911, 1.811, 21.271], [10.068, 5.412, 24.802], [2.011, 5.418, 24.841], [7.579, 3.67, 23.033], [1.809, 2.05, 18.73], [0.863, 0.163, 24.422], [9.052, 8.973, 21.141], [10.105, 3.662, 22.845], [2.012, 8.912, 24.842], [2.962, 2.268, 17.017], [4.812, 5.424, 24.783], [10.444, 0.18, 20.714], [3.443, 8.917, 23.307], [9.684, 3.591, 20.713], [2.162, 5.391, 19.386], [1.846, 0.263, 19.7], [4.814, 1.924, 24.785], [3.542, 5.376, 21.128], [10.105, 7.164, 22.845], [4.854, 7.169, 22.825], [0.624, 2.256, 20.331], [3.345, 5.109, 17.4], [8.696, 5.42, 23.329], [1.088, 3.995, 18.042], [8.695, 1.92, 23.329], [0.863, 7.165, 24.424], [7.581, 7.172, 23.034], [6.104, 0.172, 24.417], [4.813, 8.922, 24.781], [0.202, 7.592, 16.767], [0.864, 3.664, 24.424], [2.325, 0.164, 23.024], [4.853, 3.667, 22.829], [3.218, 7.179, 19.448], [6.085, 5.304, 21.072], [4.027, 10.464, 18.607], [6.105, 3.671, 24.416], [3.84, 1.933, 21.301], [3.939, 8.976, 21.059], [7.253, 5.422, 24.846], [9.321, 0.009, 19.018], [2.327, 3.667, 23.027], [10.068, 8.92, 24.801], [7.468, 5.657, 19.672], [5.414, 4.981, 18.811], [2.015, 1.914, 24.841], [9.699, 9.499, 16.191], [6.105, 7.172, 24.414], [5.428, 2.119, 19.327], [8.424, 4.0, 19.223], [4.785, 0.308, 20.57], [4.753, 3.648, 20.613], [6.597, 10.244, 20.422], [3.444, 1.917, 23.31], [7.256, 1.923, 24.851], [7.577, 0.174, 23.035], [4.789, 1.632, 17.421], [7.253, 8.923, 24.847], [3.443, 5.419, 23.309], [4.78, 7.049, 20.751], [2.324, 7.167, 23.022], [8.695, 8.923, 23.328], [1.048, 8.715, 20.445], [0.797, 6.772, 18.595], [3.065, 3.532, 19.486], [4.852, 0.17, 22.828], [10.073, 1.914, 24.798], [10.103, 0.16, 22.842], [10.281, 7.146, 20.581], [7.75, 9.068, 19.408], [3.867, 7.065, 14.765], [10.424, 2.425, 12.823], [7.788, 8.624, 15.638], [4.885, 4.879, 17.373], [1.432, 0.81, 14.034], [5.435, 6.096, 16.601], [0.331, 1.906, 14.25], [0.944, 8.009, 14.962], [5.463, 1.058, 15.673], [7.532, 9.572, 17.448], [8.935, 6.629, 13.118], [3.686, 8.2, 17.2], [0.245, 1.539, 17.503], [0.938, 5.711, 16.086], [6.3, 7.548, 19.579], [8.784, 7.218, 19.233], [3.342, 5.864, 13.966], [2.555, 9.0, 18.892], [1.97, 8.933, 12.748], [8.137, 7.732, 13.865], [5.308, 3.578, 16.766], [7.762, 1.701, 16.55], [9.241, 0.58, 17.07], [8.76, 7.213, 16.449], [1.793, 4.18, 16.304], [5.923, 8.329, 15.649], [1.306, 9.162, 17.632], [3.174, 4.635, 14.805]]}, "structure_after_r2SCAN": {"cell_angstrom": [10.5, 10.5, 30.0], "elements": "Si O O O O O Si O O O O O Si Si O Si O O O Si O O O Si O Si Si Si O O Si Si O Si Si Si O O O Si Si O Si O O Si O O O O O Si O Si O O O O Si O Si O Si O O O O O O O O O O O O O O O Hf Hf O O O O O Hf Hf Hf Hf O O O O O O O Hf O Hf Hf O Hf O Hf Hf O O O O O Hf O O O O O O Hf O O O Hf O O Hf Hf O Hf O O Hf O Hf Hf O Hf O O O O O O Hf Hf O O Nb P O O P O O O P O O O O O P Nb O O O O Nb O Nb O O O", "tags": "1101111100111111100001001000011101100010000010000010101010100010111001111112221212212121112122112122222122211121121221121211111222122122111222111111111111111111111111111111", "positions_angstrom": [[9.821, 1.452, 11.57], [8.001, 6.444, 11.742], [5.498, 1.942, 7.718], [4.93, 7.725, 11.6], [8.215, 1.328, 11.721], [3.527, 8.401, 9.527], [2.677, 7.025, 9.277], [9.608, 1.244, 14.861], [8.62, 5.064, 6.618], [3.021, 6.167, 7.924], [3.05, 0.76, 12.061], [7.553, 3.805, 11.453], [4.908, 8.715, 10.331], [7.082, 2.43, 12.215], [1.894, 6.396, 13.19], [6.864, 1.422, 15.094], [5.741, 5.428, 10.714], [2.45, 4.68, 5.715], [6.457, 4.384, 7.947], [3.416, 8.642, 6.179], [3.221, 0.674, 7.358], [8.039, 5.636, 9.317], [1.993, 8.897, 6.975], [6.089, 3.212, 6.896], [7.043, 2.466, 13.833], [8.752, 9.887, 7.24], [2.376, 6.126, 6.409], [6.188, 8.374, 7.73], [5.011, 3.895, 5.892], [3.796, 1.715, 9.827], [4.507, 6.179, 11.402], [4.38, 1.086, 11.197], [9.232, 0.253, 5.94], [7.375, 5.287, 10.78], [4.401, 7.762, 16.14], [0.744, 7.982, 7.502], [3.233, 3.182, 7.71], [9.786, 8.64, 7.412], [1.136, 7.523, 9.04], [7.53, 5.58, 7.734], [8.826, 3.444, 6.519], [0.48, 1.343, 7.558], [0.002, 1.269, 5.998], [3.533, 9.895, 5.149], [3.135, 6.072, 10.523], [3.462, 3.5, 6.111], [7.404, 2.807, 6.048], [4.726, 8.61, 7.112], [8.807, 0.345, 8.559], [3.287, 2.171, 5.204], [4.232, 5.615, 12.913], [3.953, 1.818, 8.26], [10.118, 7.52, 12.521], [2.821, 0.724, 5.752], [0.744, 3.131, 14.927], [9.991, 2.781, 5.591], [5.548, 2.039, 11.772], [9.069, 2.975, 8.061], [0.967, 7.771, 13.414], [6.768, 6.92, 7.312], [9.789, 1.638, 8.618], [0.836, 6.633, 6.571], [1.703, 0.051, 12.606], [7.237, 9.408, 7.066], [5.09, 10.202, 10.842], [10.228, 2.004, 10.113], [0.309, 0.173, 11.759], [3.229, 7.18, 5.498], [1.272, 0.677, 5.237], [9.13, 5.588, 13.86], [7.36, 10.453, 14.634], [6.147, 8.448, 9.329], [0.407, 5.363, 20.659], [8.468, 5.696, 21.141], [8.619, 1.963, 21.16], [9.741, 5.571, 24.698], [1.684, 5.576, 24.738], [7.252, 3.828, 22.93], [1.672, 2.094, 18.691], [0.536, 0.321, 24.318], [8.715, 9.132, 21.032], [9.779, 3.82, 22.741], [1.685, 9.07, 24.738], [2.762, 2.523, 16.917], [4.486, 5.582, 24.679], [10.079, 0.347, 20.626], [3.117, 9.075, 23.203], [9.398, 3.742, 20.585], [1.833, 5.49, 19.317], [1.47, 0.344, 19.708], [4.487, 2.082, 24.681], [3.226, 5.528, 21.04], [9.778, 7.322, 22.742], [4.527, 7.327, 22.721], [0.307, 2.394, 20.129], [3.056, 5.322, 17.324], [8.369, 5.578, 23.226], [0.836, 4.034, 17.986], [8.369, 2.078, 23.225], [0.537, 7.323, 24.32], [7.254, 7.33, 22.93], [5.777, 0.33, 24.313], [4.486, 9.08, 24.677], [-0.144, 7.57, 16.694], [0.538, 3.822, 24.32], [1.998, 0.322, 22.92], [4.526, 3.826, 22.725], [2.861, 7.312, 19.339], [5.789, 5.488, 21.026], [3.555, 10.905, 18.554], [5.779, 3.829, 24.312], [3.501, 2.1, 21.188], [3.643, 9.152, 20.89], [6.926, 5.58, 24.742], [9.047, 0.12, 18.889], [2.001, 3.826, 22.923], [9.742, 9.079, 24.697], [7.162, 5.824, 19.593], [5.065, 5.216, 18.804], [1.688, 2.072, 24.737], [9.442, 9.489, 16.124], [5.779, 7.33, 24.31], [5.208, 2.346, 19.275], [8.113, 4.174, 19.127], [4.49, 0.494, 20.493], [4.476, 3.825, 20.55], [6.289, 10.444, 20.221], [3.118, 2.075, 23.206], [6.929, 2.082, 24.748], [7.25, 0.332, 22.931], [4.591, 1.913, 17.356], [6.926, 9.081, 24.743], [3.117, 5.577, 23.205], [4.455, 7.19, 20.636], [1.998, 7.325, 22.918], [8.368, 9.081, 23.224], [0.744, 8.771, 20.364], [0.398, 6.762, 18.514], [2.82, 3.682, 19.392], [4.525, 0.328, 22.724], [9.746, 2.072, 24.694], [9.777, 0.319, 22.738], [9.956, 7.265, 20.491], [7.442, 9.211, 19.272], [3.536, 7.169, 14.828], [10.346, 2.462, 12.766], [7.516, 8.729, 15.533], [4.59, 5.132, 17.346], [1.424, 0.918, 13.982], [5.183, 6.361, 16.638], [0.234, 1.918, 14.19], [0.71, 8.05, 14.931], [5.345, 1.329, 15.648], [7.237, 9.671, 17.308], [8.801, 6.774, 13.07], [3.569, 8.544, 17.208], [0.18, 1.503, 17.371], [0.665, 5.757, 16.022], [5.992, 7.717, 19.51], [8.469, 7.375, 19.122], [3.144, 5.952, 13.976], [2.25, 9.161, 18.856], [1.892, 8.966, 12.782], [7.982, 7.9, 13.74], [5.088, 3.854, 16.74], [7.728, 1.838, 16.452], [9.13, 0.63, 16.96], [8.398, 7.261, 16.344], [1.557, 4.238, 16.267], [5.638, 8.489, 15.442], [1.006, 9.135, 17.602], [2.969, 4.696, 14.766]]}, "run_times": ["melt and quench of 2 cells with the learned potential PET-MAD, 64 runs (172 atoms): 2,159 to 6,848 s each on 4 vCPUs (AMD EPYC, Intel Xeon).", "r²SCAN relaxation, 127 runs (172 atoms): 137 to 785 s each on 16 vCPUs (AMD EPYC, Intel Xeon).", "HSE06 single point, 4 runs (172 atoms): 536 to 922 s each on 16 vCPUs (AMD EPYC, Intel Xeon)."]}